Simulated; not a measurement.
{"formula": "Mg2Ta2VO8", "space_group": "C2/c", "property": "infrared spectrum", "method": {"name": "r²SCAN+U (U = 1 eV on V), from the harmonic vibrations at Γ and the Born charges, with those charges from Berry phases, and with the electronic permittivity in HSE06", "program": "dft", "known_error": "In our tests of r²SCAN on 200 measured infrared and Raman lines of 41 crystals, half of the frequencies were within 1.6% and nine in ten within 7%, soft ones worst, but no intensity was compared with a measurement; none of those tests was on a magnet."}, "notes": ["In our tests HSE06's electronic permittivity was 5% below the measured one in MnO, and 7 to 25% below PBEsol+U's in four oxides.", "By symmetry, the optical modes are 19Ag + 20Bg, seen in Raman spectra alone; and 18Au + 18Bu, seen in infrared spectra alone.", "Only a few kinds of bond are examined in naming a mode's motion, so it may also stretch others.", "The lines are at their harmonic, transverse frequencies. Stability away from Γ wasn't calculated. Intensities are areas, averaged over directions and for a mole of the formula as it's written. A relative one has the largest as 100, and is null where symmetry forbids the line. Brackets give the direction of the field that is absorbed. Only the main shares of the kinetic energy are given.", "The values leave out spin–orbit coupling.", "The remaining notes are on the crystal's structure and ground state.", "In our tests on oxides, the gap in r²SCAN with a U missed measured ones by 0.5 eV on average, and was about as often too wide as too narrow.", "r²SCAN+U can choose the wrong magnetic order, or give one to a crystal that really has none."], "caution": "Some of these results are doubtful; see the notes after them.", "values": {"infrared_active_lines": 36, "strongest_line_cm-1": 479, "its_intensity_km_per_mol": 1567, "total_intensity_km_per_mol": 11295, "highest_polar_longitudinal_frequency_cm-1": 859, "lines": [{"frequency_cm-1": 82, "symmetry": "Ag", "relative_intensity": null, "raman_active": true, "kinetic_energy": "Ta 84%"}, {"frequency_cm-1": 91, "symmetry": "Bg", "relative_intensity": null, "raman_active": true, "kinetic_energy": "Ta 80%"}, {"frequency_cm-1": 96, "symmetry": "Au (∥ b)", "relative_intensity": 0, "raman_active": false, "kinetic_energy": "Ta 73%, Mg 16%"}, {"frequency_cm-1": 115, "symmetry": "Bg", "relative_intensity": null, "raman_active": true, "kinetic_energy": "Ta 83%"}, {"frequency_cm-1": 123, "symmetry": "Bu (⊥ b)", "relative_intensity": 1, "raman_active": false, "kinetic_energy": "Ta 47%, O 30%"}, {"frequency_cm-1": 129, "symmetry": "Ag", "relative_intensity": null, "raman_active": true, "kinetic_energy": "Ta 70%"}, {"frequency_cm-1": 159, "symmetry": "Ag", "relative_intensity": null, "raman_active": true, "kinetic_energy": "Ta 82%, O 17%"}, {"frequency_cm-1": 166, "symmetry": "Au (∥ b)", "relative_intensity": 1, "raman_active": false, "kinetic_energy": "O 50%, Mg 27%, Ta 16%"}, {"frequency_cm-1": 170, "symmetry": "Bu (⊥ b)", "relative_intensity": 2, "raman_active": false, "kinetic_energy": "Ta 38%, Mg 31%, O 24%"}, {"frequency_cm-1": 172, "symmetry": "Bg", "relative_intensity": null, "raman_active": true, "kinetic_energy": "Ta 57%, O 22%"}, {"frequency_cm-1": 183, "symmetry": "Bu (⊥ b)", "relative_intensity": 8, "raman_active": false, "kinetic_energy": "V 40%, O 27%, Ta 27%"}, {"frequency_cm-1": 191, "symmetry": "Bg", "relative_intensity": null, "raman_active": true, "kinetic_energy": "O 48%, V 33%, Ta 17%"}, {"frequency_cm-1": 202, "symmetry": "Au (∥ b)", "relative_intensity": 0, "raman_active": false, "kinetic_energy": "Ta 75%"}, {"frequency_cm-1": 202, "symmetry": "Ag", "relative_intensity": null, "raman_active": true, "kinetic_energy": "Mg 79%, O 18%"}, {"frequency_cm-1": 205, "symmetry": "Bu (⊥ b)", "relative_intensity": 7, "raman_active": false, "kinetic_energy": "O 68%, V 23%"}, {"frequency_cm-1": 210, "symmetry": "Bg", "relative_intensity": null, "raman_active": true, "kinetic_energy": "V 35%, O 30%, Mg 28%"}, {"frequency_cm-1": 230, "symmetry": "Au (∥ b)", "relative_intensity": 1, "raman_active": false, "kinetic_energy": "O 36%, Mg 29%, Ta 19%"}, {"frequency_cm-1": 232, "symmetry": "Ag", "relative_intensity": null, "raman_active": true, "kinetic_energy": "V 55%, O 30%"}, {"frequency_cm-1": 238, "symmetry": "Bg", "relative_intensity": null, "raman_active": true, "kinetic_energy": "O 40%, Mg 34%, Ta 15%"}, {"frequency_cm-1": 245, "symmetry": "Au (∥ b)", "relative_intensity": 9, "raman_active": false, "kinetic_energy": "Mg 52%, O 37%"}, {"frequency_cm-1": 250, "symmetry": "Bu (⊥ b)", "relative_intensity": 39, "raman_active": false, "kinetic_energy": "O 65%"}, {"frequency_cm-1": 263, "symmetry": "Ag", "relative_intensity": null, "raman_active": true, "kinetic_energy": "O 80%"}, {"frequency_cm-1": 267, "symmetry": "Au (∥ b)", "relative_intensity": 1, "raman_active": false, "kinetic_energy": "O 41%, V 40%"}, {"frequency_cm-1": 273, "symmetry": "Bu (⊥ b)", "relative_intensity": 22, "raman_active": false, "kinetic_energy": "O 54%, Mg 30%"}, {"frequency_cm-1": 277, "symmetry": "Bg", "relative_intensity": null, "raman_active": true, "kinetic_energy": "V 64%, O 24%"}, {"frequency_cm-1": 281, "symmetry": "Ag", "relative_intensity": null, "raman_active": true, "kinetic_energy": "O 53%, Mg 39%"}, {"frequency_cm-1": 295, "symmetry": "Bg", "relative_intensity": null, "raman_active": true, "kinetic_energy": "O 90%"}, {"frequency_cm-1": 298, "symmetry": "Ag", "relative_intensity": null, "raman_active": true, "kinetic_energy": "O 63%, Mg 32%"}, {"frequency_cm-1": 304, "symmetry": "Au (∥ b)", "relative_intensity": 11, "raman_active": false, "kinetic_energy": "O 90%"}, {"frequency_cm-1": 307, "symmetry": "Bu (⊥ b)", "relative_intensity": 36, "raman_active": false, "kinetic_energy": "O 57%, V 38%"}, {"frequency_cm-1": 315, "symmetry": "Bu (⊥ b)", "relative_intensity": 33, "raman_active": false, "kinetic_energy": "O 69%, Mg 27%"}, {"frequency_cm-1": 318, "symmetry": "Au (∥ b)", "relative_intensity": 0, "raman_active": false, "kinetic_energy": "Mg 62%, O 32%"}, {"frequency_cm-1": 331, "symmetry": "Au (∥ b)", "relative_intensity": 0, "raman_active": false, "kinetic_energy": "O 84%"}, {"frequency_cm-1": 339, "symmetry": "Ag", "relative_intensity": null, "raman_active": true, "kinetic_energy": "O 81%"}, {"frequency_cm-1": 341, "symmetry": "Bg", "relative_intensity": null, "raman_active": true, "kinetic_energy": "O 61%, Mg 16%, V 15%"}, {"frequency_cm-1": 347, "symmetry": "Bg", "relative_intensity": null, "raman_active": true, "kinetic_energy": "O 69%, Mg 16%"}, {"frequency_cm-1": 353, "symmetry": "Ag", "relative_intensity": null, "raman_active": true, "kinetic_energy": "O 55%, Mg 34%"}, {"frequency_cm-1": 359, "symmetry": "Ag", "relative_intensity": null, "raman_active": true, "kinetic_energy": "O 51%, Mg 42%"}, {"frequency_cm-1": 359, "symmetry": "Bu (⊥ b)", "relative_intensity": 26, "raman_active": false, "kinetic_energy": "O 70%, V 25%"}, {"frequency_cm-1": 369, "symmetry": "Bu (⊥ b)", "relative_intensity": 2, "raman_active": false, "kinetic_energy": "Mg 43%, O 36%"}, {"frequency_cm-1": 372, "symmetry": "Au (∥ b)", "relative_intensity": 25, "raman_active": false, "kinetic_energy": "O 65%, Mg 32%"}, {"frequency_cm-1": 377, "symmetry": "Bg", "relative_intensity": null, "raman_active": true, "kinetic_energy": "O 64%, Mg 26%"}, {"frequency_cm-1": 394, "symmetry": "Au (∥ b)", "relative_intensity": 8, "raman_active": false, "kinetic_energy": "O 79%"}, {"frequency_cm-1": 413, "symmetry": "Bg", "relative_intensity": null, "raman_active": true, "kinetic_energy": "O 51%, Mg 45%"}, {"frequency_cm-1": 420, "symmetry": "Ag", "relative_intensity": null, "raman_active": true, "kinetic_energy": "O 81%, Mg 17%"}, {"frequency_cm-1": 428, "symmetry": "Ag", "relative_intensity": null, "raman_active": true, "kinetic_energy": "O 92%"}, {"frequency_cm-1": 437, "symmetry": "Au (∥ b)", "relative_intensity": 35, "raman_active": false, "kinetic_energy": "O 92%"}, {"frequency_cm-1": 438, "symmetry": "Bu (⊥ b)", "relative_intensity": 54, "raman_active": false, "kinetic_energy": "O 67%, Mg 30%"}, {"frequency_cm-1": 463, "symmetry": "Bg", "relative_intensity": null, "raman_active": true, "kinetic_energy": "Mg 67%, O 32%"}, {"frequency_cm-1": 477, "symmetry": "Bg", "relative_intensity": null, "raman_active": true, "kinetic_energy": "O 82%"}, {"frequency_cm-1": 479, "symmetry": "Bu (⊥ b)", "relative_intensity": 100, "raman_active": false, "kinetic_energy": "O 73%, Mg 20%"}, {"frequency_cm-1": 494, "symmetry": "Au (∥ b)", "relative_intensity": 28, "raman_active": false, "kinetic_energy": "O 75%, Mg 25%"}, {"frequency_cm-1": 498, "symmetry": "Bu (⊥ b)", "relative_intensity": 5, "raman_active": false, "kinetic_energy": "Mg 52%, O 46%"}, {"frequency_cm-1": 507, "symmetry": "Bg", "relative_intensity": null, "raman_active": true, "kinetic_energy": "O 98%", "motion": "stretches Ta–O"}, {"frequency_cm-1": 517, "symmetry": "Ag", "relative_intensity": null, "raman_active": true, "kinetic_energy": "O 94%", "motion": "stretches Ta–O"}, {"frequency_cm-1": 518, "symmetry": "Bu (⊥ b)", "relative_intensity": 34, "raman_active": false, "kinetic_energy": "O 97%", "motion": "stretches Ta–O"}, {"frequency_cm-1": 530, "symmetry": "Ag", "relative_intensity": null, "raman_active": true, "kinetic_energy": "O 89%", "motion": "stretches Ta–O"}, {"frequency_cm-1": 539, "symmetry": "Au (∥ b)", "relative_intensity": 20, "raman_active": false, "kinetic_energy": "O 98%", "motion": "stretches Ta–O"}, {"frequency_cm-1": 540, "symmetry": "Bu (⊥ b)", "relative_intensity": 17, "raman_active": false, "kinetic_energy": "O 88%"}, {"frequency_cm-1": 544, "symmetry": "Bg", "relative_intensity": null, "raman_active": true, "kinetic_energy": "O 77%, Mg 21%"}, {"frequency_cm-1": 545, "symmetry": "Ag", "relative_intensity": null, "raman_active": true, "kinetic_energy": "O 86%"}, {"frequency_cm-1": 596, "symmetry": "Bg", "relative_intensity": null, "raman_active": true, "kinetic_energy": "O 95%", "motion": "stretches Ta–O"}, {"frequency_cm-1": 602, "symmetry": "Au (∥ b)", "relative_intensity": 21, "raman_active": false, "kinetic_energy": "O 96%", "motion": "stretches Ta–O"}, {"frequency_cm-1": 607, "symmetry": "Bg", "relative_intensity": null, "raman_active": true, "kinetic_energy": "O 98%", "motion": "stretches Ta–O"}, {"frequency_cm-1": 609, "symmetry": "Ag", "relative_intensity": null, "raman_active": true, "kinetic_energy": "O 95%", "motion": "stretches Ta–O"}, {"frequency_cm-1": 615, "symmetry": "Au (∥ b)", "relative_intensity": 24, "raman_active": false, "kinetic_energy": "O 95%", "motion": "stretches Ta–O"}, {"frequency_cm-1": 618, "symmetry": "Bu (⊥ b)", "relative_intensity": 16, "raman_active": false, "kinetic_energy": "O 95%", "motion": "stretches Ta–O"}, {"frequency_cm-1": 683, "symmetry": "Bu (⊥ b)", "relative_intensity": 89, "raman_active": false, "kinetic_energy": "O 96%", "motion": "stretches Ta–O"}, {"frequency_cm-1": 702, "symmetry": "Bg", "relative_intensity": null, "raman_active": true, "kinetic_energy": "O 95%", "motion": "stretches Ta–O"}, {"frequency_cm-1": 705, "symmetry": "Au (∥ b)", "relative_intensity": 11, "raman_active": false, "kinetic_energy": "O 94%", "motion": "stretches Ta–O"}, {"frequency_cm-1": 762, "symmetry": "Ag", "relative_intensity": null, "raman_active": true, "kinetic_energy": "O 94%", "motion": "stretches Ta–O"}, {"frequency_cm-1": 810, "symmetry": "Au (∥ b)", "relative_intensity": 26, "raman_active": false, "kinetic_energy": "O 98%", "motion": "stretches Ta–O"}, {"frequency_cm-1": 813, "symmetry": "Bg", "relative_intensity": null, "raman_active": true, "kinetic_energy": "O 98%", "motion": "stretches Ta–O"}, {"frequency_cm-1": 824, "symmetry": "Bu (⊥ b)", "relative_intensity": 9, "raman_active": false, "kinetic_energy": "O 93%", "motion": "stretches Ta–O"}, {"frequency_cm-1": 841, "symmetry": "Ag", "relative_intensity": null, "raman_active": true, "kinetic_energy": "O 94%", "motion": "stretches Ta–O"}]}, "structure": {"cell": {"a": 19.019, "b": 5.955, "c": 5.157, "beta": 89.65}, "sites": [["Mg", "8f", 0.2279, 0.1419, 0.2462], ["Ta", "8f", 0.1167, 0.3355, 0.7472], ["V", "4e", 0, 0.1418, 0.25], ["O", "8f", 0.0602, 0.1257, 0.5942], ["O", "8f", 0.0717, 0.3897, 0.083], ["O", "8f", 0.1869, 0.397, 0.4563], ["O", "8f", 0.1914, 0.146, 0.8834]], "relaxed_in": "r²SCAN+U (U = 1 eV on V)", "starting_structure": "a calculated one from the Materials Project"}, "ground_state": {"method": "r²SCAN+U", "program": "dft", "energy_above_hull_meV_per_atom": 12, "magnetic_order": "antiferromagnetic"}, "notes_on_the_results": {"notes": ["The second strongest line, at 683 cm⁻¹, is 89% as strong as the strongest, so a small error could make them change places.", "The Born charges, as means over directions and each element's atoms, are 2.32 for Mg, 5.51 for Ta, 2.02 for V and −2.21 for O. A line's dipole needn't follow from the mean Born charges, since their principal values run from 1.97 to 2.83 for Mg and from −3.74 to −0.90 for O.", "The remaining notes are on the crystal's structure and ground state.", "The lowest calculated mixture of competing phases rests on the fitted energy of V, with which that metal's compounds are usually off by 0.1 eV for each of its atoms, and seldom by over 0.3. Alloys and other metal-rich compounds of V are left out in r²SCAN+U, and one of them might lower the mixture."]}, "run_times": {"this_property": ["r²SCAN+U finite-difference Γ-point phonons with their ground state (26 atoms, 48 k-points, spin-polarised): 16 min on 16 vCPUs (AMD EPYC).", "r²SCAN+U single point with Berry-phase polarisation, 40 runs (26 atoms, 150 k-points, spin-polarised): 43 s to 3.9 min each on 16 vCPUs, summing to 45 min.", "HSE06 single point (26 atoms, 18 k-points, spin-polarised): 60 s on 16 vCPUs (Intel Xeon).", "HSE06 DFPT permittivity and Born charges with their ground state (26 atoms, 18 k-points, further k-points of its own for the field's response, spin-polarised): 5.0 min on 32 vCPUs (AMD EPYC).", "Together these used 19 vCPU-hours."]}}